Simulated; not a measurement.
{"molecule": "TiCl3(NEt2)", "what": "The cross section and rate for the ionisation of trichloro(diethylamido)titanium by electrons, with its polarisability, in the gas", "formula": "C4H10Cl3NTi", "ligands": {"NEt2": "diethylamido"}, "about": "Each species is calculated as one molecule in vacuum, in its lowest form found. Molecules are chosen to fill series, and some have never been made.", "series": ["The ions of MCl3(NEt2), in the gas", "The ions of TiCl3X, in the gas", "The ions of TiClₙ(NEt2), in the gas", "The ions of TiCl₄₋ₙ(NEt2)ₙ, in the gas"], "method": {"structure": "The lowest form found of the neutral, a singlet, from starts that the learned potential OrbMol-v2 proposed. It was relaxed in ωB97X-D3(BJ), in PySCF.", "cross_section": "The binary-encounter-Bethe (BEB) model of Kim and Rudd (Phys. Rev. A 50, 3954), a formula with no fitted constant, on the binding and kinetic energies of Hartree–Fock orbitals from PySCF 2.15.1. Those are in def2-TZVP. The level with the largest share (97%) of the orbital that ωB97X-D3(BJ)'s ion lacks is moved to ωB97M-V's vertical ionisation energy, as is any that lies above that, and the others keep Hartree–Fock's energies, which are often too deep. The rates depend strongly on those levels, so they're rougher than the peak. It's the total over all the ions that a collision gives, but leaves out excitation followed by autoionisation. Orbitals of like energies are listed together. Atoms beyond Ne have that basis uncontracted, and SBKJC core potentials, after Huo and Kim (Chem. Phys. Lett. 319, 576). Ionisation from those cores is left out.", "on_G₀W₀'s_levels": "The same sum, on ωB97X-D3(BJ)'s orbitals in that basis, with their binding energies from PySCF's G₀W₀ (density-fitted, by analytic continuation), and with no level moved. Each estimates a band of the photoelectron spectrum, without spin–orbit coupling, though beyond about 20 eV a real band often breaks up into satellites. Levels that DFT puts deeper than 40 eV only keep DFT's energies, and are marked so. A level's make-up is Löwdin's, in the free atoms' orbitals.", "dipole_and_polarisability": "ωB97M-V without its VV10 term, in PySCF, with all electrons in x2c-TZVPPall and diffuse functions. The polarisability is the electronic part alone, from the dipole in small static fields."}, "checks_against_measurements": ["On 1 measured peak cross section of a transition metal's compound, BEB on Hartree–Fock's levels is off by 0.30 Å² (2.0%), but that is too few to judge. BEB on G₀W₀'s levels is off by 9.7%.", "The rates, and the cross sections away from the peak, aren't checked.", "On 23 measured first photoelectron bands of transition metals' compounds (mostly closed shells), G₀W₀ is off by a mean of 0.25 eV (2.6%) and at most 0.7 eV, which passes the limit of 5% that was set beforehand. Their deeper levels aren't checked.", "On 16 measured polarisabilities (of hydrides, halides, three metallocenes and OsO4), ωB97M-V is off by a mean of 0.31 Å³ (3.6%), which passes the limit of 6% that was set beforehand, as do its trends. It had no case like this one, so this counts as unchecked."], "vertical_ionisation_energy_eV": {"ωB97M-V": 9.24, "PBE0-D3(BJ)": 9.03, "r²SCAN-D4": 8.87, "B2GP-PLYP-D3(BJ)": 9.28}, "Hartree–Fock_orbitals_[binding_eV,kinetic_eV,electrons]": [[10.6, 43.2, 2, "moved to the ionisation energy"], [12.1, 23.9, 2], [12.5, 26.6, 2], [12.8, 25.4, 2], [12.8, 30.9, 2], [13.3, 23.7, 4], [13.5, 30.1, 2], [14.0, 30.9, 6], [14.4, 34.7, 2], [14.6, 28.8, 4], [15.1, 27.9, 2], [16.3, 29.2, 2], [16.4, 33.0, 4], [18.3, 28.7, 2], [18.8, 28.4, 2], [21.8, 38.7, 2], [24.3, 35.1, 2], [26.9, 39.8, 2], [28.7, 36.3, 2], [29.2, 16.1, 6], [33.4, 47.1, 2], [54.0, 66.3, 6], [84.4, 37.7, 2], [306.5, 435.9, 8], [424.1, 601.9, 2]], "BEB_cross_section_Å²": {"10 eV": 0.099, "12 eV": 0.371, "15 eV": 2.18, "20 eV": 7.62, "30 eV": 15.5, "50 eV": 22.3, "70 eV": 23.8, "100 eV": 23.3, "200 eV": 18.6, "500 eV": 10.9, "1000 eV": 6.62}, "its_peak": {"eV": 76, "Å²": 23.9}, "BEB_rate_coefficient_for_Maxwellian_electrons_m³_per_s": {"kT = 2 eV": {"value": 3.6e-16, "with_the_methods'_highest_and_lowest_ionisation_energies": [3.6e-16, 4e-16]}, "kT = 3 eV": {"value": 3.5e-15, "with_the_methods'_highest_and_lowest_ionisation_energies": [3.4e-15, 3.7e-15]}, "kT = 5 eV": {"value": 2.6e-14, "with_the_methods'_highest_and_lowest_ionisation_energies": [2.6e-14, 2.7e-14]}, "kT = 10 eV": {"value": 1.5e-13, "with_the_methods'_highest_and_lowest_ionisation_energies": [1.5e-13, 1.5e-13]}}, "on_G₀W₀'s_levels": {"G₀W₀_levels_[binding_eV,kinetic_eV,electrons,make-up]": [[9.6, 45.4, 2, "49% N 2p, 21% Cl 3p"], [11.2, 24.3, 2, "99% Cl 3p"], [11.4, 28.3, 2, "78% Cl 3p"], [11.7, 26.6, 2, "82% Cl 3p"], [11.8, 31.9, 2, "56% Cl 3p"], [12.2, 25.9, 4, "80% Cl 3p"], [12.4, 30.3, 2, "58% Cl 3p"], [12.6, 33.2, 4, "74% Cl 3p"], [13.1, 31.6, 2, "33% C 2p, 31% Cl 3p"], [13.2, 32.0, 2, "61% Cl 3p"], [13.5, 35.3, 2, "57% C 2p, 25% H 1s"], [13.8, 29.9, 2, "51% C 2p, 39% H 1s"], [14.2, 28.7, 2, "56% C 2p, 34% H 1s"], [15.1, 32.6, 6, "59% C 2p, 21% H 1s"], [16.8, 29.6, 2, "54% C 2p, 20% N 2p"], [17.2, 28.4, 2, "53% C 2p, 21% H 1s"], [19.5, 39.4, 2, "33% H 1s, 28% C 2p"], [21.7, 36.1, 2, "36% C 2s, 30% H 1s"], [23.6, 40.9, 2, "42% C 2s, 26% H 1s"], [24.2, 16.2, 4, "90% Cl 3s"], [24.3, 18.4, 2, "81% Cl 3s"], [24.9, 35.6, 2, "51% C 2s, 21% H 1s"], [28.3, 47.6, 2, "40% N 2s, 29% C 2s"], [46.1, 65.1, 6, "98% Ti 3p", "DFT's"], [71.4, 37.0, 2, "97% Ti 3s", "DFT's"], [280.5, 435.5, 8, "99% C 1s", "DFT's"], [393.1, 601.3, 2, "100% N 1s", "DFT's"]], "BEB_cross_section_Å²": {"10 eV": 0.0413, "12 eV": 0.479, "15 eV": 3.59, "20 eV": 9.98, "30 eV": 18.9, "50 eV": 26.0, "70 eV": 27.4, "100 eV": 26.5, "200 eV": 20.9, "500 eV": 12.2, "1000 eV": 7.35}, "its_peak": {"eV": 72, "Å²": 27.4}, "BEB_rate_coefficient_for_Maxwellian_electrons_m³_per_s": {"kT = 2 eV": 5.1e-16, "kT = 3 eV": 4.8e-15, "kT = 5 eV": 3.4e-14, "kT = 10 eV": 1.9e-13}, "agreement": "Its first level, at 9.63 eV, is 4% above ωB97M-V's vertical ionisation energy. Its peak is 15% above that on Hartree–Fock's levels, and its rate at kT = 3 eV is 39% above theirs."}, "in_ωB97M-V": {"dipole_moment_D": 4.56, "mean_polarisability_Å³": 20.7}, "atoms_in_ωB97X-D3(BJ)_Å": "Ti 0.000 0.000 0.000; Cl 0.108 1.154 1.853; Cl -1.399 -1.694 0.209; Cl -0.552 1.273 -1.718; C 3.293 -2.001 1.018; C 2.884 -0.633 0.480; N 1.649 -0.674 -0.298; C 1.641 -1.432 -1.555; C 2.561 -0.843 -2.617; H 3.545 -2.704 0.209; H 4.183 -1.901 1.659; H 2.481 -2.440 1.618; H 3.688 -0.205 -0.143; H 2.723 0.066 1.313; H 0.605 -1.443 -1.941; H 1.881 -2.488 -1.344; H 2.301 0.209 -2.807; H 3.618 -0.895 -2.314; H 2.456 -1.402 -3.559", "run_times": ["ωB97X-D3(BJ) relaxations of a neutral species, with its vibrations, and its single points in four functionals and with spin–orbit coupling, and its ions at that structure, its Hartree–Fock orbitals and its dipole in small fields, in PySCF (19 atoms): 2,711 s on 8 vCPUs (AMD EPYC).", "ωB97X-D3(BJ) single points of a neutral and its cation, with the neutral's Hartree–Fock orbitals and G0W0 levels, in PySCF (19 atoms): 308 s on 8 vCPUs (Intel Xeon)."]}